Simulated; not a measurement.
{"formula": "HfZrRh2Sb2", "space_group": "R3m", "property": "band gap under pressure", "method": {"name": "r²SCAN, from cells of slightly less and more volume with the shape and atoms relaxed, at 0 K", "program": "dft", "known_error": "In our tests of r²SCAN on nine mostly stiff crystals without moments, the gap's dE/d ln V was on average 1.0 eV from the measured one and its dE/dP 7 meV per GPa, though a soft crystal's error per GPa can be many times that."}, "notes": ["The slopes leave out spin–orbit coupling, which can change them.", "The remaining notes are on the crystal's structure and ground state.", "The gap in r²SCAN is typically 20 to 30% too narrow, by our tests."], "caution": "Some of these results are doubtful; see the notes after them.", "values": {"gap_slope_with_pressure_meV_per_GPa": 9.6, "gap_slope_with_log_volume_eV": -1.46, "least_direct_gap_slope_with_log_volume_eV": -0.94, "hydrostatic_bulk_modulus_GPa": 151}, "structure": {"cell": {"a": 4.441, "c": 21.761}, "sites": [["Hf", "3a", 0, 0, 0], ["Zr", "3a", 0, 0, 0.4999], ["Rh", "3a", 0, 0, 0.1245], ["Rh", "3a", 0, 0, 0.6254], ["Sb", "3a", 0, 0, 0.2504], ["Sb", "3a", 0, 0, 0.7496]], "relaxed_in": "r²SCAN", "starting_structure": "a calculated one from the Alexandria database"}, "ground_state": {"method": "r²SCAN", "program": "dft", "energy_above_hull_meV_per_atom": 0, "band_gap_eV": 1.26, "band_gap_with_spin_orbit_eV": 1.23, "magnetic_order": "none"}, "notes_on_the_results": {"notes": ["With 2% less and more volume (steps of 0.02 in ln V), and the shape and atoms relaxed, the pressure changes by +3.17 and −2.89 GPa, which is a bulk modulus of 151 GPa. Each 1% of volume changes a by 0.33% and c by 0.33%.", "The r²SCAN gap changes by +29 meV when squeezed and by −29 meV when stretched, so dE/d ln V is −1.46 eV and dE/dP is 9.6 meV per GPa.", "The least direct gap changes by +18 meV when squeezed and by −19 meV when stretched, so its dE/d ln V is −0.94 eV and its dE/dP is 6.2 meV per GPa.", "A slope of under 1 eV in the volume is within the method's error, so even its sign is unsure."]}, "run_times": {"this_property": ["r²SCAN relaxation in a fixed cell, 5 runs (6 atoms, 338 k-points): from 20 s (1 step) to 40 s (5 steps) on 4 vCPUs (AMD EPYC), summing to 2.6 min.", "r²SCAN single point with band energies, 3 runs (6 atoms, 108 k-points, bands at 40 k-points): 11 to 14 s each on 4 vCPUs (AMD EPYC), summing to 39 s.", "Together these used 13 vCPU-minutes."]}}